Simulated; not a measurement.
{"film": "amorphous In–Ga–Zn oxide (In:Ga:Zn = 3:1:2)", "defect": "one added H", "method": "Plane-wave PAW DFT in VASP 6.6.1, with the potentials In_d, Ga_d_GW, Zn, O and H, at 450 eV, in a periodic amorphous cell of about 72 metal atoms, made self-consistent at the one k-point (¼, ¼, ¼). Each run begins with a rough one in PBEsol, which in a charged cell gives a BRMIX warning, as it starts from neutral atoms. Every run is a single point at a structure that r²SCAN relaxed in our DFT code, in a cell that a learned potential had quenched. A defect's structure is a minimum from a search about one site. It needn't be the lowest there, nor its charge the stable one. The cell has one defect for about 100 O, and a uniform background cancels any charge. Its O are matched to the perfect film's by the least movement, which also names any vacant site, and a distance from the defect is from the nearest of that site and its H. r²SCAN and LAK are meta-GGAs, and HSE06 is a screened hybrid. A shift is a core electron's binding energy, as XPS sees it, less its element's mean in the perfect cell. An initial-state shift has no hole, and is that of the depth of r²SCAN's 1s level, for the metals too. A shift with the hole comes from the cost in total energy of taking an electron from one atom's O 1s, In 3d, Ga 2p or Zn 2p shell and out of the cell, while the valence electrons relax, without spin, and the atoms and the other core electrons are held. That cost less the 1s level's depth is set against its mean over eight O, or two atoms of that metal, drawn at random from the perfect cell, and the difference is added to the initial-state shift. A defect's cell is aligned with the perfect one on the levels of the half of the atoms that lie furthest from the defect. The atoms described are any hydroxyl's O, the nearest metal to any H on metal and, where electrons are trapped, the nearby metal or pair of metals whose spheres gain most s electrons in r²SCAN. Beside an H, those must also match the metals that hold the electrons in our DFT code. If that leaves no O or no metal, the most changed one is added, which is that within 4 Å whose 1s level the defect moves most, up or down. In, Ga and Zn count as bonded to O within 2.65, 2.35 and 2.5 Å, and to H within 2.45, 2.2 and 2.25, and H to O within 1.3.", "film's_making": "The film is modelled by 7 cubic, periodic and stoichiometric cells of 168 atoms, with no surface and no hydrogen of their own. A learned potential cooled each from a melt, at 10 K/ps from 1,900 to 700 K, at no pressure. 1 more of this film's cells was dropped for beginning to crystallise. r²SCAN relaxed the cells to zero pressure, though a cube keeps a shear stress of about 1 GPa, and aged them: it put a vacancy (neutral, and +2) or a proton at each O, or a hydride beside each metal atom, relaxed, undid that and relaxed again, and kept any form that was over 0.04 eV lower with no O–O or metal–metal bond. A wider search can still find lower ones. A sputtered or ALD film isn't made so, and its structure may differ.", "known_errors": "An initial-state shift can have the wrong sign beside a defect: in our first 450 or so defects, r²SCAN's hole added 0.4 to 1.0 eV at a hydroxyl, and took 0.3 to 1.0 eV from a metal with trapped electrons, 0.2 ± 0.1 from a hydride's metal and 0.1 ± 0.2 from an O beside a vacancy. Beside a charged defect that was alone, with no free carriers, the shifts would be roughly 0.2 eV higher for each positive charge and lower for each negative one, which can be 100% of them, and that isn't added. The few drawn atoms leave the zero of the shifts with a hole unsure by about 0.04 eV, or 8% of a shift of 0.5 eV. In five defects' cells, a cutoff of 600 eV or four k-points moved r²SCAN's shifts by at most 0.01 eV, or 2% of their mean size. Between gases, such shifts were within about 5% of those of PySCF with all electrons, though each metal had only two or three gases. No larger cell was tried, and no second code has repeated a film.", "lab_check": "Against hydroxyls' measured O 1s shifts in eight crystalline hydroxides and oxyhydroxides, r²SCAN's were 14% (0.16 eV) off on average, mostly too small, which passes our bar of 25%. LAK's and HSE06's were 12% off. In amorphous InGaZnO₄, ZnGa₂O₄ and ZnAl₂O₄, seven separations of O 1s from a metal's line, less the same in that metal's own oxide, were 92% (0.23 eV) off in r²SCAN, which misses that bar, though the sources themselves scatter by 0.1 to 0.3 eV. The shifts of metal–metal bonds in GaSe and InSe had the right sign and were 33% too small, but are too few for a test. No shift at a vacancy or a hydride was checked.", "series": "XPS shifts: added H atoms in amorphous In–Ga–Zn oxide (In:Ga:Zn = 3:1:2)", "cell": {"name": "cell 5, site 82", "atoms_with_no_defect": "In36 Ga12 Zn24 O96", "side_Å": 13.01, "film's_density_g/cm³": 6.19}, "charge": "−1", "hydrogen_is": "a hydroxyl", "atoms_within_4_Å_of_the_defect_or_described_below,_by_their_numbers_in_this_cell,_xyz_in_Å": "H 168: 0.00 0.00 0.00; O 101: -0.42 -0.30 -0.82; O 119: 0.37 -1.29 1.58; Ga 42: -0.23 -2.13 -0.92; O 82: 0.71 2.20 -0.87; In 13: -0.78 1.43 -2.13; In 30: 0.00 0.41 2.71; O 128: -1.53 1.66 1.94; O 94: 1.70 1.55 1.98; Zn 68: -1.46 -2.09 1.81; O 145: 3.09 -0.43 -0.45; In 1: 2.42 1.16 -1.68; O 130: 1.40 -2.82 -0.63; O 87: -2.75 1.26 -1.18; In 35: 2.25 -2.26 1.22; O 134: 1.00 0.75 -3.25; O 100: -1.53 -3.13 -0.08; O 122: -0.59 -2.12 -2.77; Zn 54: -2.78 2.23 0.39; O 80: -3.22 -1.27 1.14; In 25: 1.77 3.20 0.65; Zn 71: -3.64 -0.64 -0.71; O 141: -1.66 -0.86 3.43; Zn 50: 0.91 -1.14 -3.66; In 0: 3.65 0.74 1.34; In 34: -2.73 -1.36 -3.12", "about_this_form": ["Its H is bonded as at charge +1, and metals nearby trap the two further electrons. Except in Ga-rich films with no In, such forms nearly always lie over their site's form at +1 in HSE06, even with the Fermi level at the conduction edge.", "The film doesn't go back once this defect is undone, so its changes include a lasting rearrangement."], "atoms": [{"line": "O 1s of atom 101", "is": "a hydroxyl's O", "neighbours_(and_how_many_O_each_metal_has)": "Ga at 1.84 Å (4 O), In at 2.21 Å (6 O); H at 0.966 Å", "from_the_defect_Å": 0.97, "in_the_perfect_film": "Ga at 1.84 Å (4 O), Zn at 2.00 Å (4 O), In at 2.25 Å (6 O)", "moved_from_there_Å": 1.47, "initial-state_shift_in_r²SCAN_eV": 0.41, "of_which_the_change_from_the_perfect_film_eV": 0.39, "shift_with_the_hole_eV": {"r²SCAN": 1.28, "LAK": 1.43, "HSE06": 1.28}}, {"line": "In 3d of atom 34", "is": "a metal with a share of the trapped electrons", "neighbours": "O at 2.11, 2.18 and 2.29 Å; nearest metal Zn at 2.67 Å", "from_the_defect_Å": 4.36, "in_the_perfect_film": "O at 2.04, 2.06, 2.07 and 2.19 Å; nearest metal Zn at 3.02 Å", "moved_from_there_Å": 0.55, "s_electrons_gained_in_r²SCAN": 0.22, "initial-state_shift_in_r²SCAN_eV": 0.24, "of_which_the_change_from_the_perfect_film_eV": 0.19, "shift_with_the_hole_eV": {"r²SCAN": -0.3, "LAK": -0.3, "HSE06": -0.36}}], "other_atoms_within_4_Å": {"columns": "the atom (and its neighbours), its distance from the defect in Å, its initial-state shift in r²SCAN, and the change in that from the perfect film, in eV", "rows": ["O 119 (In2Zn, was InGaZn) 2.08 -0.47 -0.39", "Ga 42 (4 O) 2.33 -0.19 0.05", "O 82 (In3) 2.47 -0.85 -0.15", "In 13 (6 O) 2.68 -0.23 0.05", "In 30 (5 O) 2.74 -0.16 -0.15", "O 128 (In2Zn2) 2.98 -0.14 -0.10", "O 94 (In3Zn) 3.04 -0.13 -0.06", "Zn 68 (5 O) 3.13 -0.15 -0.07", "O 145 (In3Ga) 3.15 -0.14 0.06", "In 1 (6 O) 3.16 0.02 0.11", "O 130 (InGaZn) 3.22 -0.40 -0.06", "O 87 (InZn3) 3.25 0.03 -0.33", "In 35 (6 O, was 5 O) 3.42 -0.62 -0.55", "O 134 (In3Zn) 3.48 0.06 0.29", "O 100 (GaZn3) 3.48 0.08 0.29", "O 122 (In2GaZn, was InZn3) 3.54 0.35 0.48", "Zn 54 (4 O) 3.58 0.10 -0.11", "O 80 (InGaZn2) 3.65 -0.10 -0.13", "In 25 (6 O) 3.71 -0.73 -0.07", "Zn 71 (3 O, was 4 O) 3.76 0.44 0.55", "O 141 (In3Zn) 3.91 -0.33 -0.28", "Zn 50 (4 O) 3.94 0.48 0.12", "In 0 (6 O) 3.95 -0.07 -0.04"]}, "initial-state_shifts_in_r²SCAN_of_the_cell's_95_O_other_than_a_hydroxyl's": {"mean_change_from_the_perfect_film_of_the_12_within_4_Å_eV": -0.03, "greatest_eV": {"here": 0.71, "at_the_same_sites_in_the_perfect_film": 0.76}, "number_over_+0.8_eV": {"here": 0, "at_the_same_sites_in_the_perfect_film": 0}}, "rough_addition_to_the_shifts_beside_the_defect_if_it_were_alone,_with_no_background_or_free_carriers,_as_a_point_charge_in_the_film's_calculated_static_permittivity_eV": -0.19, "mean_seconds_for_one_hole_on_16_vCPUs,_with_the_last_two_starting_from_r²SCAN's_orbitals": {"the start in PBEsol": 250, "r²SCAN": 436, "LAK": 551, "HSE06": 2720}, "run_times": ["r²SCAN ground state, with core levels and field gradients, in VASP, 2 runs (168 to 169 atoms): 627 to 718 s each on 16 vCPUs (AMD EPYC).", "single points with a core hole in r²SCAN, then LAK, then HSE06, in VASP, 2 runs (169 atoms): 3,580 to 4,338 s each on 16 vCPUs (AMD EPYC, Intel Xeon).", "LAK ground state, with core levels and field gradients, in VASP (169 atoms): 889 s on 16 vCPUs (AMD EPYC).", "HSE06 ground state, with core levels and field gradients, in VASP (169 atoms): 2,957 s on 16 vCPUs (Intel Xeon)."]}